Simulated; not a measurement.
{"formula": "VSi2", "space_group": "P6_422", "property": "phonon-limited electrical resistivity", "method": {"name": "An attempt at harmonic phonons and their coupling to the electrons by linear response in r²SCAN, without spin–orbit coupling, and then at the Boltzmann equation, whose result our own script scales to the converged plasma energy", "program": "dft", "known_error": "In our tests it gave 0.35 to 1.6 times the measured resistivities of 37 compounds, and typically 0.85 times."}, "notes": ["The DFT code relaxed the crystal again in r²SCAN, where its volume is the same. Linear response gave its harmonic phonons and their coupling to the electrons, on a mesh that stands for a supercell 13 Å wide. The electrons' smearing of 0.4 eV, with which the phonons were calculated, can hide a weak charge-density wave. For the sums over the Fermi surface, the phonons and their coupling were interpolated onto a much denser mesh."], "caution": "Some of these results are doubtful; see the notes after them.", "structure": {"cell": {"a": 4.53, "c": 6.325}, "sites": [["V", "3c", 0.5, 0, 0], ["Si", "6i", 0.1626, 0.3252, 0]], "relaxed_in": "r²SCAN", "starting_structure": "a measured one from the Crystallography Open Database"}, "values": {"resistivity_300K_microohm_cm": null}, "ground_state": {"method": "r²SCAN", "program": "dft", "energy_above_hull_meV_per_atom": 0, "magnetic_order": "ferromagnetic", "kind_of_order_is_decided_in_this_method": false}, "notes_on_the_results": {"notes": ["No value is given. The ground state has moments, which a run in PBEsol didn't keep, and this calculation is of the crystal without them.", "The run's numbers follow all the same. They may be far off.", "By the Boltzmann equation, phonons give a perfect crystal 49.1 μΩ cm at 300 K, as the inverse of its mean conductivity. It is 67.4 in the plane of a and b, and 31.9 along c.", "Carriers, in r²SCAN: a plasma energy of 2.83 eV, 0.64 states per eV per atom at the Fermi level, and a root mean square speed of 0.24 × 10⁶ m/s. The plasma energy is a root mean square over directions. It is 2.40 in the plane of a and b, and 3.53 along c. The density of states is averaged over much less than 0.1 eV, and a mean over that range differs from it.", "Scattering: λ = 0.40, and λ_tr = 0.40 with each collision counted by how much it turns the current. Half of λ_tr comes from phonons under 34.6 meV. The lifetime, by Drude's formula, is 12.5 fs.", "In μΩ cm, the resistivity is 1207 λ_tr over the square of the plasma energy in eV, times 0.85 for how fully 300 K excites the phonons, and times 0.96 for the rest: the current favours the states that scatter least, and the bands change within kT of the Fermi level. With only the temperature and the phonons' excitation changed, as in Ziman's formula, it rises by 0.440% per K at 300 K, and falls to 2.6 μΩ cm at 77 K, where that formula errs high. Half of the resistivity at 77 K comes from phonons under 28.4 meV.", "The mean free path, weighted by the current, is 4.62 nm. A square wire 8 nm wide along c, the best of three directions at right angles, would have 43.0 μΩ cm, if its walls scatter every electron diffusely. Wires in other directions may differ: in our two tests on cubic metals, they gave up to 7% more in NiAl, and about twice as much in ReO₃.", "By Drude's formula, the resistivity is scaled from the plasma energy on the Fermi surface's mesh to the converged one. The mean free path isn't scaled, and its change with the mesh isn't given. With an eighth of the points on the mesh for the Fermi surface, the resistivity comes out within 1%, and changes by up to 3% along single directions, and the wire's differs by 4%. The full mesh's density of states is within 3% of the converged one. The phonons' own mesh wasn't refined. At q = (0.5, 0, 0) and q = (0.5, 0, 0.5) in the reciprocal axes of the cell that is given, where a distortion would double the primitive cell, the phonons are merely interpolated, so an instability there could be missed.", "The Fermi level lies on a narrow peak, where the density of states is 31% above its mean over about 0.2 eV either way. The smeared phonons don't feel that peak, and scattering would wash it out, so λ may be too high.", "The remaining notes are on the crystal's structure and ground state.", "The magnetic order is undecided, since the lowest states are too close to rank with confidence. DFT often gives a metal weak moments that the real one lacks, so this one's may not be real."]}, "run_times": {"this_property": ["r²SCAN single point, 2 runs (9 atoms): 5 s (100 k-points) and 12 s (968 k-points) on 4 vCPUs (AMD EPYC).", "r²SCAN relaxation (9 atoms, 384 k-points, 2 steps): 7 s on 4 vCPUs (AMD EPYC).", "r²SCAN DFPT electron–phonon coupling with its ground state, Boltzmann resistivity and Eliashberg equations (9 atoms, 486 k-points, 18-point q-mesh, 9,216-point fine k- and q-mesh): 56 min on 60 vCPUs (Intel Xeon).", "Together these used 56 vCPU-hours."]}}